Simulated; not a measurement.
{"formula": "RbMgZnBr5", "space_group": "C2/c", "property": "relaxed structure and formation energy", "method": {"name": "r²SCAN+rVV10", "program": "dft"}, "notes": ["A learned potential took the relaxation's first steps, and DFT finished it. No distortion of lower symmetry was looked for, except any that an order of spins or orbitals brings, so the crystal may be unstable against one.", "The hull is built from a list of measured and predicted phases of these elements, in the same method. Most of those were relaxed by a learned potential and then loosely by DFT, which in a few left the potential's cell as it was.", "A label such as Br1 counts that element's sites, in the structure's order.", "The formation energy is relative to bcc Rb, hcp Mg, hcp Zn and solid Br₂.", "Our list of phases has no other structure of this formula, so none was compared.", "The gap of a halide in r²SCAN+rVV10 is typically 25 to 35% too narrow, by our tests."], "values": {"formation_energy_eV_per_atom": -1.511, "energy_above_hull_meV_per_atom": 32, "cohesive_energy_eV_per_atom": 2.98, "band_gap_eV": 4.11, "gap_is_direct": true, "least_direct_gap_eV": 4.11, "density_g_per_cm3": 3.9, "volume_Å3_per_atom": 30.56, "magnetic_order": "none", "dimensions_of_bonding": 3, "is_polar": false, "nearest_neighbours_Å": {"Zn–Br": 2.4, "Mg–Br": 2.55, "Rb–Br": 3.32}, "neighbours": {"Rb": "9 Br at 3.32 to 4.02 Å", "Mg": "6 Br (2 at 2.55, 2 at 2.71 and 2 at 2.82 Å) [MgBr₆ octahedron, uneven bonds, angles 85 to 95°]", "Zn": "4 Br (2 at 2.40 and 2 at 2.43 Å) [ZnBr₄ tetrahedron, angles 102 to 113°]", "Br1": "2 Mg at 2.55 Å (140° apart) and 1 Rb at 3.35 Å", "Br2": "1 Zn at 2.40 Å, 1 Mg at 2.71 Å and 2 Rb at 3.32 and 3.65 Å", "Br3": "1 Zn at 2.43 Å, 1 Mg at 2.82 Å and 2 Rb at 3.40 and 4.02 Å"}, "lowest_mixture_of_other_formulas": [{"formula": "Rb2ZnBr4", "space_group": "P2_1/m", "share_of_atoms": 0.438, "formation_energy_eV_per_atom": -1.627, "structure_is_by_analogy": true}, {"formula": "MgBr2", "space_group": "P-3m1", "share_of_atoms": 0.375, "formation_energy_eV_per_atom": -1.71, "structure_is_from": "the Materials Project"}, {"formula": "ZnBr2", "space_group": "I4_1/acd", "share_of_atoms": 0.188, "formation_energy_eV_per_atom": -1.011, "structure_is_from": "the Materials Project"}], "energy_above_that_mixture_meV_per_atom": 32}, "structure": {"cell": {"a": 9.122, "b": 12.068, "c": 9.57, "beta": 111.83}, "sites": [["Rb", "4e", 0, 0.3505, 0.25], ["Mg", "4a", 0, 0, 0], ["Zn", "4e", 0, 0.6882, 0.25], ["Br", "4e", 0, 0.073, 0.25], ["Br", "8f", 0.1153, 0.2027, 0.6075], ["Br", "8f", 0.1914, 0.4234, 0.9449]], "relaxed_in": "r²SCAN+rVV10", "before_relaxation": {"source": "a calculated one from the Alexandria database", "space_group": "C2/c", "cell": {"a": 9.419, "b": 12.371, "c": 9.84, "beta": 113.07}, "sites": [["Rb", "4e", 0, 0.3454, 0.25], ["Mg", "4a", 0, 0, 0], ["Zn", "4e", 0, 0.6904, 0.25], ["Br", "4e", 0, 0.0691, 0.25], ["Br", "8f", 0.1088, 0.2014, 0.606], ["Br", "8f", 0.1928, 0.4262, 0.9341]]}}, "notes_on_the_results": {"notes": ["Through its 6 Br, Mg shares corners with 2 Mg (Mg–Br–Mg 140°) and 4 Zn. Through its 4 Br, Zn shares corners with 4 Mg. That count leaves out Rb.", "No moments survive from a start with parallel spins.", "The band gap is direct, at Γ."], "on_the_method": {"known_error": "On compounds with a large volume per atom in our tests, it missed measured formation enthalpies by 0.06 eV per atom and volumes by 1.7% on average. Its competing phases and elements may have used any of our builds. Put on one zero, their energies agreed within 0.13 meV per atom in nine of ten, but about one magnetic run in fifty ended in another state."}}, "run_times": {"relaxation_and_ground_state": ["The learned potential PET-MAD, first guess at the structure, which DFT may not use (16 atoms): 10 s on 4 vCPUs (Intel Xeon).", "r²SCAN+rVV10 single point, 2 runs (16 atoms): 8 s (84 k-points) and 11 s (3×3×3 k-mesh, spin-polarised) on 16 vCPUs (Intel Xeon).", "r²SCAN+rVV10 relaxation (16 atoms, 3×3×3 k-mesh, 5 steps): 9 s on 16 vCPUs (Intel Xeon).", "r²SCAN+rVV10 single point with band energies (16 atoms, 3×3×3 k-mesh, bands at 55 k-points): 10 s on 16 vCPUs (Intel Xeon).", "r²SCAN+rVV10 single point with band energies (16 atoms, 3×3×3 k-mesh, bands at 5 k-points): 18 s on 4 vCPUs (Intel Xeon).", "Together these used 12 vCPU-minutes."]}}